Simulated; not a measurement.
{"formula": "KPa2S5", "space_group": "Immm", "property": "band gap", "method": {"name": "HSE06, without phonons or spin–orbit coupling", "program": "The DFT code, with its own PAW data", "known_error": "We have no test on such magnets, and in our tests on four magnetic dioxides of actinides HSE06 missed the measured gap by 0.3 eV on average."}, "notes": ["HSE06 with spin–orbit coupling isn't set up here for magnets.", "Spin–orbit coupling, which is left out, splits a partly filled f shell, and may change this gap markedly.", "The remaining notes are on the crystal's structure and ground state.", "Few compounds of Pa have been made, so a missing competing phase is likelier than usual.", "A partly filled 5f shell has several states in r²SCAN, and a calculation can end in one that is up to 0.1 eV per atom above the lowest, with another gap and another ranking of the magnetic orders.", "r²SCAN puts the filled 5f levels of protactinium too high and the empty ones too low, which can close a gap, and then makes its magnetic order unreliable.", "r²SCAN+rVV10 can give a metal moments that are too large, or that the real one lacks, and can choose the wrong order."], "caution": "The crystal's structure or ground state is in some doubt; see the notes after the results.", "values": {"band_gap_eV": 0.83, "gap_type": null, "least_direct_gap_eV": null, "band_gap_with_spin_orbit_eV": null, "sizes_of_the_largest_moments_within_atomic_spheres_μB": {"Pa": 0.9}}, "structure": {"cell": {"a": 4.12, "b": 6.82, "c": 14.121}, "sites": [["K", "2a", 0, 0, 0], ["Pa", "4j", 0.5, 0, 0.3148], ["S", "2d", 0.5, 0, 0.5], ["S", "8l", 0, 0.2588, 0.3439]], "relaxed_in": "r²SCAN+rVV10", "starting_structure": "a calculated one from the Alexandria database"}, "ground_state": {"method": "r²SCAN+rVV10", "program": "dft", "energy_above_hull_meV_per_atom": 39, "band_gap_eV": 0.0, "band_gap_with_spin_orbit_eV": 0.0, "magnetic_order": "ferromagnetic", "kind_of_order_is_decided_in_this_method": false}, "notes_on_the_results": {"notes": ["By itself the majority spin has a gap of 0.83 eV, and the minority spin one of 2.09.", "The band edges were sought over the whole zone, but the least direct gap wasn't.", "HSE06's state is the lowest that the DFT code found in a search among other orbitals, spin states and valences, in the ground state's cell and magnetic order.", "It lies 3.7 meV per atom below the state that HSE06 reaches without a search, which has no gap.", "Atoms of Pa whose moments are alike in size in r²SCAN+rVV10, at about 0.44 μB, have from 0.03 to 0.90 μB in it.", "Its electrons have less symmetry than the structure, which wasn't relaxed in that state.", "A distortion would probably widen the gap.", "The search can miss a lower state, and doesn't try orders of the charges or orbitals that need a larger cell.", "The gap is from a k-mesh of 80 points, and changes by under 1% on one of 286.", "The structure was relaxed as a metal's, since r²SCAN+rVV10 leaves it no gap.", "The remaining notes are on the crystal's structure and ground state.", "The crystal lies 39 meV per atom above another structure of this formula, one built by analogy with a form of SrU₂S₅, in space group P2_1/c.", "The ground state's moments on protactinium are the spins alone, without the orbital moments that spin–orbit coupling brings. The real moments on protactinium, and their order, may be quite different, or they may vanish.", "The magnetic order is undecided, since the lowest states are too close to rank with confidence.", "Spin–orbit coupling takes the ground state's density of states at the Fermi level from 0.28 to 0.67 per eV per atom. So large a change may come from a sharp peak, and is then unreliable."]}, "run_times": {"this_property": ["HSE06 single point (8 atoms, 80 k-points, spin-polarised): 24 s on 16 vCPUs (Intel Xeon).", "HSE06 search for a lower state of the electrons (8 atoms, 80 k-points, spin-polarised): 6.5 min on 16 vCPUs (Intel Xeon).", "HSE06 single point with a search for the band edges (8 atoms, 80 k-points, spin-polarised): 18 s on 16 vCPUs (Intel Xeon).", "HSE06 single point with a search for the band edges, on a denser k-mesh (8 atoms, 286 k-points, spin-polarised): 79 s on 16 vCPUs (Intel Xeon).", "Together these used 2.3 vCPU-hours."]}}